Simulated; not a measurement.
{"formula": "NiZn2Ga", "space_group": "P6_3/mmc", "property": "plasma frequency and Fermi velocity", "method": {"name": "r²SCAN", "program": "The DFT code and BoltzTraP2 26.3.1", "known_error": "In our tests on 28 metals, its plasma frequencies missed the measured ones by 13% in the median and were mostly too high, most of all in the magnets Fe and FeSn, at 1.7 and 2.6 times the measured."}, "notes": ["BoltzTraP2 interpolated the bands from 150 irreducible k-points. The sums over the Fermi surface are at 300 K, without spin–orbit coupling. The plasma frequency is Drude's, unscreened. All electrons are taken to have one mean free path λ, which isn't calculated. Correlations that make electrons heavier are left out."], "values": {"plasma_frequency_eV": 6.26, "rms_fermi_velocity_1e5_m_per_s": 9.32, "resistivity_times_mean_free_path_1e-16_ohm_m2": 12.1, "lowest_plasma_frequency_eV": 4.64, "highest_plasma_frequency_eV": 6.93, "resistivity_times_mean_free_path_along_best_axis_1e-16_ohm_m2": 10.3, "resistivity_times_mean_free_path_along_worst_axis_1e-16_ohm_m2": 19.0}, "structure": {"cell": {"a": 4.064, "c": 7.661}, "sites": [["Ni", "2c", "1/3", "2/3", 0.25], ["Zn", "4f", "1/3", "2/3", 0.5759], ["Ga", "2b", 0, 0, 0.25]], "relaxed_in": "r²SCAN", "starting_structure": "a calculated one from the Alexandria database"}, "ground_state": {"method": "r²SCAN", "program": "dft", "energy_above_hull_meV_per_atom": 37, "magnetic_order": "none"}, "notes_on_the_results": {"notes": ["The plasma frequency is 6.93 eV in the ab plane and 4.64 along c, with a root mean square of 6.26. On their own k-mesh, these sums have 0.24 states per eV and atom at the Fermi level.", "The resistivity times λ is 10.3 × 10⁻¹⁶ Ω m² in the ab plane and 19.0 along c, with a harmonic mean of 12.1."]}, "run_times": {"this_property": ["r²SCAN single point with band energies, 2 runs (8 atoms, 500 k-points): 14 s (bands at 76 k-points) and 17 s (bands at 150 k-points) on 4 vCPUs (AMD EPYC).", "r²SCAN single point with band energies (8 atoms, 500 k-points, bands at 320 k-points): 9 s on 16 vCPUs (AMD EPYC).", "BoltzTraP2, band interpolation and Boltzmann transport, 2 runs (8 atoms, 6 bands): 11 s (150 irreducible k-points) and 12 s (76 irreducible k-points) on 4 vCPUs (Intel Xeon).", "Together these used 6.0 vCPU-minutes."]}}